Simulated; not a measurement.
{"formula": "BeTe", "space_group": "F-43m", "property": "the electronic and static permittivities, Born charges and optical vibrations at Γ", "method": {"name": "the dielectric response, starting from the crystal as relaxed in r²SCANh", "program": "our DFT code", "run_in": "r²SCANh", "by_quantity": ["birefringence: r²SCANh, of the electrons alone, at long wavelengths; in size", "refractive index: r²SCANh, of the electrons alone, at long wavelengths"], "in_general": "Perturbation theory gives the electronic permittivity and, except in most magnets, the Born charges. Where it can't take the ground state's functional, another stands in. Harmonic vibrations give the ions' part. Against measurements, r²SCAN's electronic permittivity was typically 5% off (HSE06's 2%), at worst 31% high or 66% low, and the top frequency 3%. Across 120 crystals, r²SCAN's static permittivity was typically 4% off below 20, and 21% above. Our DFT code gives the electrons' response and force constants. A repeat uses VASP. Our own scripts take slopes where runs give only forces or Berry phases, impose symmetry and sum rules, find the modes, and apply Gonze and Lee's formulas.", "caveats": ["Our DFT code calculated the response to a field and the vibrations at Γ by perturbation theory in r²SCANh, for the relaxed crystal. The field's k-mesh was a little too coarse. So the response is corrected by two thirds of the change that r²SCAN shows from that mesh to a converged one, since HSE06's electronic permittivity changed by about that share in our tests."]}, "structure": {"cell": {"a": 5.648}, "sites": [["Be", "4a", 0, 0, 0], ["Te", "4c", 0.25, 0.25, 0.25]], "relaxed_in": "r²SCANh", "starting_structure": "a calculated one from the Materials Project"}, "values": {"electronic_permittivity": 6.68, "static_permittivity": 8.0, "refractive_index": 2.584, "birefringence": 0, "lowest_optical_vibration_at_Γ_in_cm⁻¹": 461, "highest_vibration_at_Γ_without_the_longitudinal_shift_in_cm⁻¹": 461, "highest_vibration_at_Γ_with_the_longitudinal_shift_in_cm⁻¹": 503}, "notes_on_the_results": {"notes": ["Our DFT code calculated the response to a field and the vibrations at Γ by perturbation theory in r²SCANh, for the relaxed crystal. The field's k-mesh was a little too coarse. So the response is corrected by two thirds of the change that r²SCAN shows from that mesh to a converged one, since HSE06's electronic permittivity changed by about that share in our tests. Uncorrected, its mean is 6.56.", "Electronic permittivity ε∞, with the ions held: 6.68. Well below the gap and above the vibrations, the mean gives a refractive index of 2.584.", "Born charges in e, as means over directions: Be +1.45, Te −1.45.", "Static permittivity, with the ions free and the cell held: 7.97. The ions' part comes from the vibration at 461 cm⁻¹, whose kinetic energy is 93% Be.", "Optical vibrations at Γ, without the longitudinal shift, in cm⁻¹: 461* (×3). Those marked * are infrared-active. With the field that a long polar wave brings, the highest frequency in any direction is 503 cm⁻¹."]}, "run_times": {"this_calculation": ["Our DFT code, r²SCANh DFPT Γ-point phonons with their ground state (2 atoms, 6×6×6 k-mesh): 17 s on 16 vCPUs (Intel Xeon).", "Our DFT code, r²SCANh single point (2 atoms, 4×4×4 k-mesh): 3 s on 16 vCPUs (AMD EPYC).", "Our DFT code, r²SCANh DFPT permittivity and Born charges with their ground state, 2 runs (2 atoms): 10 s (4×4×4 k-mesh) and 12 s (6×6×6 k-mesh) on 16 vCPUs (Intel Xeon).", "Our DFT code, r²SCAN DFPT permittivity and Born charges with their ground state, 2 runs (2 atoms, 6×6×6 k-mesh): 5 s and 11 s (6×6×6 k-mesh for the field's response in a reduced basis) on 4 vCPUs (Intel Xeon).", "Together these used 12 vCPU-minutes."]}}